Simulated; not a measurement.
{"formula": "Ba6Co11Ga2O26", "space_group": "P-3m1", "property": "orbital make-up of the electronic states", "method": {"name": "r²SCAN+U (U = 2.3 eV on Co), with Löwdin's projections of the states", "program": "our DFT code", "known_error": "In our tests on eleven compounds of Cr to Ni, VASP's U, which acts on other orbitals than our DFT code's, gave the d states 1 to 9 points more of the valence edge, in one made the lowest empty state another band's, and moved the d states' centre up by up to 0.4 eV and the anion's p down by up to 0.6 in the five where those were compared, while another choice of orbitals often changes a share by 10 to 60% of itself."}, "notes": ["Our DFT code projects the states on free atoms' orbitals, made orthogonal by Löwdin's method, and our own script averages over energy, so counts and shares are approximate.", "The remaining notes are on the crystal's structure and ground state.", "In our tests on oxides, the gap in r²SCAN with a U missed measured ones by 0.5 eV on average, and was about as often too wide as too narrow.", "r²SCAN+U can choose the wrong magnetic order, or give one to a crystal that really has none."], "caution": "The crystal's structure or ground state is in some doubt; see the notes after the results.", "values": {"filled_shells": null, "shares_of_the_band_edges_percent": null}, "structure": {"cell": {"a": 5.673, "c": 18.948}, "sites": [["Ba", "2c", 0, 0, 0.1933], ["Ba", "2d", "1/3", "2/3", 0.331], ["Ba", "2d", "1/3", "2/3", 0.5533], ["Co", "1a", 0, 0, 0], ["Co", "1b", 0, 0, 0.5], ["Co", "2c", 0, 0, 0.3714], ["Co", "2d", "1/3", "2/3", 0.7302], ["Co", "2d", "1/3", "2/3", 0.878], ["Co", "3e", 0.5, 0, 0], ["Ga", "2d", "1/3", "2/3", 0.15], ["O", "2d", "1/3", "2/3", 0.0518], ["O", "6i", 0.1478, 0.8522, 0.4349], ["O", "6i", 0.1617, 0.8383, 0.6866], ["O", "6i", 0.1807, 0.8193, 0.9433], ["O", "6i", 0.4903, 0.5097, 0.8163]], "relaxed_in": "r²SCAN+U (U = 2.3 eV on Co)", "starting_structure": "a calculated one from the Alexandria database"}, "ground_state": {"method": "r²SCAN+U", "program": "our DFT code", "energy_above_hull_meV_per_atom": 18, "magnetic_order": "ferrimagnetic", "kind_of_order_is_decided_in_this_method": false}, "notes_on_the_results": {"notes": ["A run for this analysis departs from the ground state's: a moment differs by 0.82 μB and the bands overlap by at least 0.15 eV where they had a gap of 0.96, though this report still divides filled states from empty ones at the valence-band top. So one of the two isn't converged, or they are in different states. For that reason its figures, which follow, don't count as the crystal's values. Filled states per atom, of the shells that this analysis covers, with their centre, and in brackets their mean energies around the 10% and the 90% mark: Ba 5p, 5.9 electrons at −11.06 eV (−11.41 to −9.72); Co 3d, 7.1 electrons at −3.18 eV (−6.28 to −0.93); Ga 4s, 0.5 electrons at −6.76 eV (−8.00 to −3.35); Ga 4p, 0.8 electrons at −4.73 eV (−8.43 to −2.01); O 2p, 5.1 electrons at −3.26 eV (−6.23 to −1.00). Energies are from the valence-band top, and states are counted down to −12 eV, or −17 for Ba 5p and Ga 4s. A shell may have gaps between its marks, and a little weight in a distant band can pull either one far out. The U lowers the filled states of the shell that it acts on and raises the empty ones, so these figures depend on its size.", "A run for this analysis departs from the ground state's: a moment differs by 0.82 μB and the bands overlap by at least 0.15 eV where they had a gap of 0.96, though this report still divides filled states from empty ones at the valence-band top. So one of the two isn't converged, or they are in different states. For that reason its figures, which follow, don't count as the crystal's values. States within 0.3 eV of the valence-band top: 53% Co 3d, 42% O 2p and 3% Ba 5d. The highest filled state itself is 50% Co 3d, 45% O 2p, 2% Ba 5d and 4% in other orbitals. States within 0.3 eV of the conduction-band bottom: 48% Co 3d, 48% O 2p and 2% Ba 5d. The lowest empty state itself is 57% Co 3d, 37% O 2p and 5% Ba 5d. The analysis covers only Ba 5d, Co 3d, Ga 4s, Ga 4p and O 2p, so any other shell, such as the s of Ba and Co, counts among the other orbitals, however large its part. The other spin's edge lies 0.12 eV below the top and 0.16 eV above the bottom. The top and the bottom have the same spin. The U lowers the filled states of the shell that it acts on and raises the empty ones, so these figures depend on its size.", "The remaining notes are on the crystal's structure and ground state.", "The magnetic order is undecided, since the lowest states are too close to rank with confidence.", "The electrons with a U may settle in several states, and this is the lowest that a search found in this cell."]}, "run_times": {"this_property": ["Our DFT code, r²SCAN+U single point with density of states, with its SCF unconverged, 2 runs (45 atoms, 363-point k-mesh for the density of states, spin-polarised): 11 min (108 k-points) and 16 min (243 k-points) on 16 vCPUs (Intel Xeon).", "Our DFT code, r²SCAN+U single point with density of states, 2 runs (45 atoms, 363-point k-mesh for the density of states, spin-polarised): 22 min (108 k-points) and 42 min (243 k-points) on 32 vCPUs (Intel Xeon).", "Our DFT code, r²SCAN+U single point with density of states, 2 runs (45 atoms, 363-point k-mesh for the density of states, spin-polarised): 21 min (108 k-points) and 30 min (243 k-points) on 16 vCPUs (Intel Xeon).", "Together these used 55 vCPU-hours.", "Of these, the runs added for the analysis of the shells (methods run: r²SCAN+U) used 42 vCPU-hours.", "Of these, the runs added for the analysis of the band edges (methods run: r²SCAN+U) used 14 vCPU-hours.", "A calculation may also rest on runs that weren't added for it."]}}